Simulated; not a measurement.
{"formula": "SrPd3Rh4O12", "space_group": "Im-3", "property": "orbital make-up of the electronic states", "method": {"name": "r²SCAN, with Löwdin's projections of the states", "program": "our DFT code", "known_error": "In our tests on 61 crystals, our DFT code and VASP agreed within 0.05 eV on a centre and 1 point on a share nine times in ten, but another choice of orbitals often changes a share by 10 to 60% of itself, and typically moves a centre by 0.1 eV, or by 0.3 for an early metal's d and 0.7 for a metal's p."}, "notes": ["Our DFT code projects the states on free atoms' orbitals, made orthogonal by Löwdin's method, and our own script averages over energy, so counts and shares are approximate.", "A shell's centre is the mean energy of the middle 80% of its filled states, over all its element's atoms, and its marks are the means around their 10% and 90% points. Its count includes its share of the bonds, so a formally empty shell has one too.", "What a shell has below the lowest energy that is counted, as in the 2s bands of N, O and F, is left out, so its count can be short.", "Energies are from the Fermi level, and states are counted down to −12 eV. A shell may have gaps between its marks, so its centre is a mean and needn't be a level. Weight in a distant band can pull a mark far out, and the centre too.", "Densities of states are of both spins, and are converged to about 5%, except beside narrow peaks and in dips. Those at the Fermi level are averaged over about 0.1 eV, so beside a steep edge they take in its tail.", "The rest of the states lies in shells that aren't named, such as most elements' outer s, or in no orbital, as between the atoms. Most metals' empty p shells aren't projected on, so their neighbours' counts and shares take in part of that weight.", "The empty d shell of Sr is projected on for the shares, and not for the counts.", "The d shell of Sr is wide enough to take in part of the neighbours' states, so its weight at the Fermi level can be too high.", "The remaining notes are on the crystal's structure and ground state.", "Without a U, r²SCAN can turn an insulating oxide or halide with moments into a metal.", "r²SCAN can give a metal moments that are too large, or that the real one lacks, and can choose the wrong order."], "structure": {"cell": {"a": 7.553}, "sites": [["Sr", "2a", 0, 0, 0], ["Pd", "6b", 0, 0.5, 0.5], ["Rh", "8c", 0.25, 0.25, 0.25], ["O", "24g", 0, 0.1776, 0.3059]], "relaxed_in": "r²SCAN", "starting_structure": "a calculated one from the Alexandria database"}, "values": {"filled_shells": {"Pd 4d": {"electrons_per_atom": 8.4, "centre_eV": -2.34, "lower_mark_eV": -6.2, "upper_mark_eV": -0.5}, "Rh 4d": {"electrons_per_atom": 7.1, "centre_eV": -3.16, "lower_mark_eV": -6.8, "upper_mark_eV": -0.5}, "O 2p": {"electrons_per_atom": 4.9, "centre_eV": -4.31, "lower_mark_eV": -6.8, "upper_mark_eV": -0.8}}, "states_at_the_fermi_level_per_eV_per_atom": 0.56, "mean_states_per_eV_per_atom_in_ranges_from_the_fermi_level": {"−1.5 to 0 eV": 1.07, "−0.3 to 0 eV": 0.98, "0 to 0.3 eV": 0.44, "0 to 1.5 eV": 0.21}, "shares_at_the_fermi_level_percent": {"O 2p": 41, "Rh 4d": 28, "Pd 4d": 27, "Sr 4d": 1, "the rest": 4}, "states_at_the_fermi_level_per_eV_per_atom_of_its_element": {"Sr 4d": 0.06, "Pd 4d": 1.0, "Rh 4d": 0.79, "O 2p": 0.39}}, "ground_state": {"method": "r²SCAN", "program": "our DFT code", "energy_above_hull_meV_per_atom": 50, "magnetic_order": "ferromagnetic"}, "notes_on_the_results": {"notes": ["Within 1.5 eV of the Fermi level the density of states, per eV and atom and averaged over about 0.1 eV, is highest (1.57) at −1.40 eV. It stays above half of that from −1.73 to −0.93 eV, which reaches beyond those 1.5 eV. Within 1.5 eV of the Fermi level it is lowest (0.014) at +1.00 eV."]}, "run_times": {"this_property": ["Our DFT code, r²SCAN single point with density of states, 2 runs (20 atoms, 7×7×7 k-mesh, 12×12×12 k-mesh for the density of states, spin-polarised): 42 to 74 s each on 16 vCPUs (Intel Xeon).", "Of these, the runs added for the analysis of the shells (methods run: r²SCAN) used 20 vCPU-minutes.", "Of these, the runs added for the analysis of the Fermi level (methods run: r²SCAN) used 11 vCPU-minutes.", "A calculation may also rest on runs that weren't added for it."]}}